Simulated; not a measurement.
{"formula": "Sr3(PO4)2", "space_group": "R-3m", "property": "relaxed structure and ground state", "method": {"name": "r²SCAN", "program": "VASP 6.6.1", "in_general": "The crystal is relaxed with density functional theory in VASP, a plane-wave PAW code, using r²SCAN, a meta-GGA functional, with spin. DFT starts from a learned potential's guess (PET-MAD or PET-OMat) where that lies near the starting structure, and from the starting structure too where the guess goes far. A few collinear magnetic orders are tried wherever a moment survives, and the relaxation keeps the starting symmetry unless such an order lowers it. All this is at 0 K, for perfectly ordered crystals, without zero-point energy, spin–orbit coupling, a Hubbard U or long-range dispersion forces. VASP gives the energies, forces and stresses, and our own optimiser moves the atoms and the cell, with the stress corrected for the finite cutoff."}, "structure": {"cell": {"a": 5.388, "c": 19.819}, "sites": [["Sr", "3a", 0, 0, 0], ["Sr", "6c", 0, 0, 0.2067], ["P", "6c", 0, 0, 0.4067], ["O", "6c", 0, 0, 0.3295], ["O", "18h", 0.1559, 0.8441, 0.5668]], "relaxed_in": "r²SCAN", "starting_structure": "a measured one from the Crystallography Open Database", "before_relaxation": {"space_group": "R-3m", "cell": {"a": 5.388, "c": 19.786}, "sites": [["Sr", "3a", 0, 0, 0], ["Sr", "6c", 0, 0, 0.2067], ["P", "6c", 0, 0, 0.4065], ["O", "6c", 0, 0, 0.3284], ["O", "18h", 0.1562, 0.8438, 0.5669]]}}, "values": {"volume_Å3_per_atom": 12.78, "density_g_per_cm3": 4.53, "formation_energy_eV_per_atom": -3.167, "cohesive_energy_eV_per_atom": 5.83, "band_gap_eV": 6.45, "least_direct_gap_eV": 6.6, "magnetic_order": "none"}, "measured": ["Measured at 300 K: a = 5.388 Å and c = 19.786 Å (Ji et al., The Journal of Physical Chemistry C, 2015; COD 1529463). The relaxed volume is 0.2% larger. In the measured cell, the relaxed fractional coordinates put every atom within 0.03 Å of its measured place."], "notes_on_the_results": {"notes": ["Relaxed Sr₃(PO₄)₂: space group R-3m, 13 atoms in the primitive cell, 12.78 Å³ per atom, 4.53 g/cm³", "Neighbours: Sr1 has 12 O (6 at 2.58 and 6 at 3.11 Å). Sr2 has 10 O (1 at 2.43, 3 at 2.69 and 6 at 2.75 Å). P has 4 O (1 at 1.53 and 3 at 1.55 Å). O1 has 1 P at 1.53 Å and 4 Sr (1 at 2.43 and 3 at 3.11 Å). O2 has 1 P at 1.55 Å and 4 Sr (1 at 2.58, 1 at 2.69 and 2 at 2.75 Å). The shortest Sr–P distance is 3.29 Å and Sr–Sr 3.49 Å.", "Formation energy: −3.167 eV per atom, from fcc Sr (space group Fm-3m, ferromagnetic in r²SCAN, unlike the real metal; the moments lower it by about 8 meV per atom), black P (space group Cmce; measured enthalpies usually start from red P or else from white P, which lies higher) and O₂ molecules.", "Magnetism: no moments survive from a start with parallel spins.", "Band gap (r²SCAN): 6.45 eV, indirect, from the zone-boundary point k = (0, 0, 1.5) to Γ. The least direct gap is 6.60 eV, at a point near k = (0.1, 0.01, 1.46). Here k is in the reciprocal axes of the conventional cell."]}, "run_times": {"this_calculation": ["VASP, r²SCAN single point, 2 runs (13 atoms): 2.5 min (36 k-points, spin-polarised, light settings) and 2.8 min (196 k-points) on 4 vCPUs (AMD EPYC).", "The learned potential PET-OMat, finite-difference Hessian to precondition DFT's relaxation (13 atoms): 10 s on 4 vCPUs (Intel Xeon).", "VASP, r²SCAN relaxation (13 atoms, 36 k-points, 2 steps): 2.4 min on 4 vCPUs (AMD EPYC).", "VASP, r²SCAN single point with band energies, 4 runs (13 atoms, 108 k-points): from 1.7 min (bands at 15 k-points) to 7.5 min (bands at 99 k-points) on 4 vCPUs, summing to 14 min.", "Together these used 86 vCPU-minutes."]}}